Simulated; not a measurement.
{"formula": "ScGeSbO6", "space_group": "P4_2nm", "property": "point defect", "of": {"defect": "O vacancy", "site": ["O", "4c", 0.2069, 0.2069, 0.8257]}, "method": {"name": "HSE06 supercell at one k-point, with the atoms held where r²SCAN left them after a search in PBEsol, and corrected for its size", "program": "VASP 6.6.1, with our DFT code for the band gap and the permittivities, and pydefect 0.10.1 for the correction", "known_error": "Seven anion vacancies' levels were 0.5 eV from measured ones on average."}, "notes": ["VASP then ran HSE06 on three of the defect's structures and on the perfect cell, with the atoms held. Those are the states that were stable in r²SCAN or might become so, and the hybrid hasn't tested any other charge. The valence-band top is the perfect cell's highest level, moved by r²SCAN's step from its k-point to the true top, and the gap of 3.8 eV is HSE06's by our DFT code. These values leave out spin–orbit coupling, which hardly changes the ground state's gap.", "The remaining notes are on the crystal's structure and ground state.", "The gap in r²SCAN is typically 20 to 30% too narrow, by our tests."], "caution": "Some of these results are doubtful; see the notes after them.", "structure": {"cell": {"a": 4.631, "c": 9.16}, "sites": [["Sc", "2a", 0, 0, 0], ["Ge", "2a", 0, 0, 0.332], ["Sb", "2a", 0, 0, 0.6668], ["O", "4c", 0.184, 0.184, 0.4934], ["O", "4c", 0.1955, 0.1955, 0.1784], ["O", "4c", 0.2069, 0.2069, 0.8257]], "relaxed_in": "r²SCAN", "starting_structure": "a calculated one from the Alexandria database"}, "values": {"host_band_gap_eV": 3.79, "stable_charges": [2, 0], "further_charges_may_be_stable": true, "transition_levels": [{"charges": "+2/0", "above_valence_band_eV": 2.06, "below_conduction_band_eV": 1.73}]}, "ground_state": {"method": "r²SCAN", "program": "our DFT code", "energy_above_hull_meV_per_atom": 48, "magnetic_order": "none"}, "notes_on_the_results": {"notes": ["Charges from +2 to 0 were calculated, in a supercell of 90 atoms whose images lie 10.3 Å apart. There, at one mean-value k-point, away from Γ, VASP relaxed eight defect structures with PBEsol, and then, with r²SCAN, the best at each charge that the defect held. A relaxation stops, often at its first step in the second functional, once it is predicted to gain under 4 meV more in the first or 8 meV in the second, and that gain is counted. One that runs out of steps may have up to 50 meV left. The size correction (after Kumagai and Oba) uses a static permittivity of 12.4 to 14.9 by axis. Of three sites it is on the one that is lowest at a charge of +2, by 0.14 and 0.21 eV in PBEsol. Its other charges were started only there, and on another site its levels may differ.", "As the Fermi level rises through the gap, the defect's charge goes from +2 to 0. (+2/0) lies 2.06 eV above the valence-band top and 1.73 eV below the conduction-band bottom. It takes more than one electron at once, but there the charge +1 lies 0.03 eV higher, so near that a negative U isn't shown. No negative state was found to be stable in the gap.", "Counting from the valence-band top, the study from r²SCAN's energies, in the same gap, has (+2/+1) at 1.99 eV; (+1/0) at 2.04 eV.", "At a charge of +2, its nearest Ge (at first 1.92 Å away) moves about 0.3 Å outwards, its nearest Sb (at first 1.99 Å away) moves about 0.3 Å outwards, and its nearest Sc (at first 2.09 Å away) moves about 0.2 Å outwards. At a charge of 0, its nearest Ge (at first 1.92 Å away) moves about 0.25 Å outwards, its nearest Sb (at first 1.99 Å away) moves about 0.2 Å inwards, and its nearest Sc (at first 2.09 Å away) moves about 0.1 Å outwards.", "No run was made at a negative charge, since the search stops where PBEsol shows no level of the defect's own for more electrons, so such a state isn't ruled out.", "HSE06 often makes so wide a gap too narrow, by a few tenths of an eV or, in the widest, by over 2 eV, so levels may lie further from one edge or both than is given, and one just inside the true gap may be missed.", "The remaining notes are on the crystal's structure and ground state.", "The crystal lies 48 meV per atom above another structure of this formula, one from our own calculations in space group P321."]}, "run_times": {"this_property": ["Our DFT code, r²SCAN single point (18 atoms, 75 k-points): 6 s on 4 vCPUs (AMD EPYC).", "Our DFT code, HSE06 single point (18 atoms, 75 k-points): 30 s on 16 vCPUs (AMD EPYC).", "Our DFT code, r²SCAN single point with band energies (18 atoms, 128 k-points, bands at 4 k-points): 9 s on 4 vCPUs (AMD EPYC).", "Our DFT code, r²SCAN DFPT Γ-point phonons, permittivity and Born charges with their ground state (18 atoms, 64 k-points, further k-points of its own for the field's response): 41 s on 16 vCPUs (AMD EPYC).", "pydefect, finite-size charge corrections, 10 runs: 2 to 3 s each on 4 vCPUs, summing to 25 s.", "Its runs, timed or not, include those on the perfect crystal, and the semilocal search for the defect's structures."]}}